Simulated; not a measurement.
{"formula": "C10H12Br4CoN2", "space_group": "P-1", "property": "magnetic ground state among collinear orders", "method": {"name": "r²SCAN+rVV10", "program": "dft", "known_error": "On insulators without a U in our tests, it told rightly whether a magnet has a net moment or is an antiferromagnet in 124 of 135, missed measured ordered moments by 0.4 μB on average, and gave an order to 9 of 22 that really have none. Its competing phases and elements may have used any of our builds. Put on one zero, their energies agreed within 0.13 meV per atom in nine of ten, but about one magnetic run in fifty ended in another state."}, "notes": ["The moments are spins alone, and a site's is that within a sphere whose radius is about 0.4 of its atom's shortest bond.", "A label such as Br1 counts that element's sites, in the structure's order.", "Without a U, the gap in r²SCAN+rVV10 of a compound with moments on an open d shell can be several times too narrow."], "caution": "Some of these results are doubtful; see the notes after them.", "values": {"magnetic_order": "ferromagnetic", "kind_of_order_is_decided_in_this_method": false, "net_moment_μB_per_formula_unit": 3.0, "magnetisation_T": 0.091, "site_moments_μB": {"Co": 2.5, "Br1": 0.06, "Br2": 0.06, "Br3": 0.06, "Br4": 0.06}, "list_of_orders": [{"order": "spins opposed in all of the Co–Co pairs at 6.18 Å, none at 7.59 Å and none at 7.78 Å", "energy_meV_per_magnetic_atom": -0.1}, {"order": "spins opposed in all of the Co–Co pairs at 6.18 Å, half at 7.59 Å and none at 7.78 Å", "energy_meV_per_magnetic_atom": -0.1}, {"order": "spins opposed in none of the Co–Co pairs at 6.18 Å, all at 7.59 Å and none at 7.78 Å", "energy_meV_per_magnetic_atom": -0.1}, {"order": "spins opposed in none of the Co–Co pairs at 6.18 Å, half at 7.59 Å and none at 7.78 Å", "energy_meV_per_magnetic_atom": -0.1}, {"order": "parallel spins", "energy_meV_per_magnetic_atom": 0}]}, "structure": {"cell": {"a": 7.783, "b": 8.128, "c": 12.49, "alpha": 88.67, "beta": 82.72, "gamma": 80.12}, "sites": [["N", "2i", 0.1991, 0.3364, 0.4192], ["N", "2i", 0.2417, 0.7408, 0.9239], ["H", "2i", 0.0252, 0.5862, 0.6538], ["H", "2i", 0.0647, 0.8988, 0.3725], ["H", "2i", 0.0933, 0.5547, 0.9201], ["H", "2i", 0.118, 0.953, 0.1868], ["H", "2i", 0.1535, 0.2501, 0.1526], ["H", "2i", 0.1593, 0.1391, 0.8501], ["H", "2i", 0.2083, 0.7398, 0.5187], ["H", "2i", 0.2584, 0.0991, 0.6357], ["H", "2i", 0.2709, 0.3998, 0.3628], ["H", "2i", 0.3383, 0.6587, 0.9553], ["H", "2i", 0.3909, 0.9277, 0.9237], ["H", "2i", 0.4199, 0.2587, 0.4946], ["Co", "2i", 0.4438, 0.678, 0.2207], ["C", "2i", 0.0142, 0.0408, 0.1564], ["C", "2i", 0.0121, 0.1677, 0.5685], ["C", "2i", 0.0356, 0.2058, 0.1372], ["C", "2i", 0.0275, 0.3405, 0.4117], ["C", "2i", 0.0698, 0.7443, 0.5134], ["C", "2i", 0.0965, 0.6853, 0.9035], ["C", "2i", 0.1392, 0.0115, 0.864], ["C", "2i", 0.1895, 0.1657, 0.5735], ["C", "2i", 0.2679, 0.8981, 0.9049], ["C", "2i", 0.282, 0.2524, 0.4967], ["Br", "2i", 0.1635, 0.6027, 0.2001], ["Br", "2i", 0.3905, 0.3132, 0.9539], ["Br", "2i", 0.4063, 0.9477, 0.3022], ["Br", "2i", 0.4123, 0.5374, 0.6709]], "relaxed_in": "r²SCAN+rVV10", "starting_structure": "a measured one from the Crystallography Open Database"}, "ground_state": {"method": "r²SCAN+rVV10", "program": "dft", "energy_above_hull_meV_per_atom": 166}, "notes_on_the_results": {"notes": ["By their coarse meshes of k-points, the list's energies can be several meV off.", "The lowest orders that were compared lie within 1 meV per magnetic atom of each other, so in this method the crystal would order only below about 10 K, if at all, unless other pairs of spins couple more strongly.", "The magnetic order is undecided, since the lowest states are too close to rank with confidence. One of them has opposed spins and no net moment, and the values are for another.", "This is the lowest state found from 17 collinear starts. The list's distances and energies, per Co, are from rougher runs with fewer k-points, on the structure relaxed from parallel spins. The differences below zero are too small for those runs to tell, and the lowest had no final run. The list leaves out further states, from −0.1 up."]}}